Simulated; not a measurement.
{"material": "amorphous SiO₂/largely crystalline HfO₂ with an oxide layer of 50% C and 50% Y", "family": "dipole layers between amorphous silica and largely crystalline hafnia", "design": {"dopant": "Y", "codopant": "C", "share": 50}, "added_cations_1e14_per_cm2": {"C": 3.63, "Y": 3.63}, "method": "Learned potentials made this structure. NEP89 quenched the two films, and PET-MAD relaxed them, and then, with every mass set to 25 u, melted the middle of the stack at 5000 K, held it at 3200 K for 4.5 ps, cooled it to 1400 K in 9 ps and then to 100 K, and relaxed it. r²SCAN at 500 eV (PAW, Γ point, dipole correction) then relaxed it for up to 12 steps, towards 0.12 eV/Å. Atoms tagged 0 stayed where the potentials put them, and those tagged 2 moved as one body. The undoped stacks' and crystalline oxides' values were calculated beforehand in the DFT code, with the same PAW files. A threshold shift is the vacuum step of a blank, which is the same stack with a layer of HfO₂, less this stack's. In trials with C alone, no chain of bonds joined the silica to the hafnia in 12 of 16 cells. The shift of such a cell is that of two separate faces with the oxide between them, and not of a bonded gate stack. About half of the carbon was free CO₂.", "check_against_measurements": "This method missed its check: for six elements, differences between mean shifts were 0.32 V off, where 0.25 was allowed and predicting no change gives 0.44. That supports a large change's direction, and not its size. The other quantities are unchecked. No measured shift was compared for C. Measured with Y alone, in other stacks: −0.14 V for 0.1 nm of its oxide, and −0.22 V for 0.7 nm (Zheng et al., IEEE Transactions on Electron Devices, 2022).", "limits": "There is no silicon channel, gate metal or fixed charge, and the layer was put at the interface by hand. The potentials have no explicit long-range electrostatics. PET-MAD's energies favour large dipoles more than r²SCAN's do, so it probably exaggerates differences between layers. The slab's free faces can set its gap. The melt's height is fixed by an assumed volume for each oxide, which the added thickness mostly repeats.", "note": "This is one small glass. Its step scatters from glass to glass by 0.6 to 1.2 V, depending on the layer, so only the mean of many is a prediction. A state's shares are as the DFT code divides it among the atoms, and another division would give other shares.", "zero_of_the_shifts": "The blank only adds HfO₂ to HfO₂, which should shift nothing, yet its vacuum step lies 0.26 ± 0.05 V from that of the stack with no layer, for an unknown cause. So the zero of these shifts is unsure by about that much, and those from the blank were mostly more negative than the measured ones.", "threshold_shift_of_all_cells_V": {"mean": -0.481, "standard_error": 0.088, "cells": 124, "mean_from_the_stack_with_no_layer": -0.215}, "r2SCAN": {"vacuum_step_hafnia_less_silica_eV": 0.361, "slab_gap_eV": 3.637, "highest_filled_state_shares": {"O": 0.95, "Si": 0.0, "Hf": 0.05, "C": 0.0, "Y": 0.0}, "lowest_empty_state_shares": {"O": 0.7, "Si": 0.19, "Hf": 0.06, "C": 0.02, "Y": 0.03}, "threshold_shift_V": -1.726, "largest_force_left_eV_per_angstrom": 0.491, "dopants": {"C": {"effective_coordination_number": 2.49, "oxygen_bond_angstrom": 1.225, "share_of_its_oxygens_on_Si": 0.0, "share_of_its_oxygens_on_Hf": 0.0}, "Y": {"effective_coordination_number": 4.72, "oxygen_bond_angstrom": 2.24, "share_of_its_oxygens_on_Si": 0.22, "share_of_its_oxygens_on_Hf": 0.61}}, "Si_O_Si_bridges": 45, "oxygens_on_one_Si": 6, "O_O_bonds": 0}, "structure_from_the_learned_potentials": {"cell_angstrom": [10.5, 10.5, 30.0], "elements": "O O O O O Si Si O Si Si Si Si O O O O O O Si O O O Si O Si Si O Si Si O O O O O O Si O O O O Si O O O O Si Si Si O O O Si Si Si O O O O O O O Si O O O Si O O Si Si O O Hf O O O Hf Hf O O O O Hf O O Hf O O Hf O Hf O O O Hf O O O O O Hf Hf O O O O O O O Hf O O O O O O O Hf Hf Hf Hf O O O O O Hf O O Hf Hf O O Hf Hf O O Hf Hf O Hf Hf O O C O Y O O C O O O O O Y Y O C Y O O C O O O", "tags": "0001110111010010110000111011001110100011000101001010110000100111100011111221121121211121112222111222211222222112111211222111222222121121121112211111111111111111111111", "positions_angstrom": [[0.65, 7.372, 8.725], [7.923, 1.244, 8.954], [8.606, 9.774, 5.941], [2.194, 3.6, 13.417], [2.778, 10.321, 11.012], [7.86, 6.7, 10.11], [7.054, 9.508, 6.383], [6.578, 7.1, 10.987], [7.859, 2.824, 9.267], [5.37, 6.394, 11.741], [3.577, 5.791, 7.316], [4.649, 7.433, 16.223], [9.646, 9.429, 8.248], [1.666, 3.479, 5.389], [8.922, 7.886, 10.191], [0.365, 2.667, 7.487], [10.32, 3.987, 12.421], [2.25, 8.568, 12.873], [6.63, 6.561, 7.119], [2.725, 1.775, 7.01], [2.504, 6.864, 6.717], [7.392, 6.573, 8.563], [1.39, 3.662, 12.001], [1.413, 2.234, 11.182], [6.142, 3.678, 13.058], [6.426, 0.661, 8.691], [5.676, 0.669, 10.125], [8.877, 4.052, 11.676], [10.016, 9.482, 6.68], [9.395, 3.806, 5.616], [8.925, 3.002, 10.457], [8.514, 5.437, 10.907], [4.907, 5.857, 15.803], [0.58, 0.2, 6.497], [5.326, 2.622, 12.113], [1.262, 1.297, 7.5], [8.175, 3.65, 7.929], [7.003, 2.709, 5.69], [6.325, 3.176, 9.817], [4.385, 5.618, 10.748], [0.353, 3.848, 6.34], [1.536, 0.612, 8.929], [5.041, 6.431, 7.407], [3.658, 2.175, 10.059], [3.737, 4.37, 6.57], [3.451, 7.694, 13.567], [5.783, 1.675, 5.999], [3.136, 2.977, 6.005], [7.748, 3.634, 12.793], [4.432, 2.27, 5.272], [5.935, 8.095, 16.914], [7.929, 3.869, 6.342], [2.867, 5.911, 10.281], [2.331, 1.217, 10.28], [6.676, 9.743, 7.956], [6.801, 7.912, 6.214], [5.627, 1.62, 7.633], [6.175, 0.134, 5.557], [4.661, 7.603, 12.518], [0.434, 5.36, 6.957], [0.163, 8.031, 6.264], [10.209, 8.486, 9.451], [0.562, 9.084, 10.701], [5.729, 5.243, 12.821], [4.09, 8.35, 14.913], [0.928, 6.899, 7.17], [2.892, 5.455, 8.747], [7.207, 5.324, 6.232], [5.214, 2.189, 10.545], [2.071, 8.866, 11.26], [1.862, 4.936, 11.095], [2.639, 7.512, 10.54], [6.872, 2.633, 19.364], [1.512, 0.142, 22.715], [10.257, 8.247, 24.725], [6.643, 4.037, 20.875], [10.15, 7.903, 19.031], [3.26, 1.558, 23.199], [8.141, 6.252, 16.206], [6.568, 0.168, 15.517], [6.761, 0.188, 24.67], [8.585, 6.55, 19.013], [10.258, 6.807, 23.202], [1.134, 8.804, 18.03], [8.852, 3.673, 19.527], [8.354, 5.291, 20.619], [5.008, 7.921, 22.912], [1.22, 3.673, 19.525], [1.482, 0.015, 20.638], [6.266, 4.951, 18.589], [5.009, 9.394, 24.3], [8.52, 5.393, 22.716], [3.259, 0.189, 24.672], [8.506, 7.919, 22.914], [10.297, 2.313, 19.116], [3.007, 1.452, 21.107], [4.97, 7.141, 19.222], [6.755, 8.247, 24.728], [5.009, 2.672, 22.908], [6.76, 5.437, 24.671], [5.009, 4.144, 24.299], [1.619, 5.303, 20.625], [8.69, 8.917, 17.985], [10.262, 5.438, 24.675], [3.259, 5.439, 24.673], [3.26, 8.249, 24.726], [8.52, 0.141, 22.716], [1.511, 5.391, 22.716], [10.261, 0.187, 24.673], [8.332, 10.411, 20.656], [6.994, 1.376, 21.016], [8.51, 2.67, 22.913], [10.483, 1.252, 14.449], [6.832, 6.616, 21.031], [4.373, 0.691, 16.039], [1.508, 7.92, 22.915], [1.377, 6.551, 19.092], [6.936, 7.73, 18.679], [3.258, 6.809, 23.201], [6.757, 6.808, 23.202], [1.51, 9.394, 24.301], [3.522, 4.264, 20.287], [2.558, 3.863, 16.085], [4.967, 2.217, 18.89], [5.014, 0.145, 22.715], [10.261, 2.997, 24.723], [8.51, 9.393, 24.301], [6.758, 2.998, 24.724], [1.512, 2.67, 22.912], [1.512, 4.143, 24.3], [3.042, 7.736, 19.15], [3.262, 2.998, 24.725], [2.936, 9.322, 20.192], [5.198, 5.45, 20.442], [6.758, 1.56, 23.2], [10.238, 6.216, 21.041], [10.223, 9.248, 20.492], [8.513, 4.143, 24.3], [3.14, 2.469, 19.483], [7.019, 9.13, 20.02], [3.632, 4.554, 14.7], [10.261, 1.556, 23.199], [5.01, 5.394, 22.714], [3.195, 6.621, 21.009], [0.405, 0.167, 14.983], [2.81, 6.288, 14.038], [0.626, 3.14, 15.418], [1.584, 1.159, 18.971], [7.565, 0.27, 12.499], [5.46, 0.429, 15.784], [8.545, 1.058, 19.008], [3.27, 7.553, 17.088], [10.046, 9.852, 15.539], [10.352, 6.636, 16.08], [5.557, 3.501, 14.573], [6.758, 4.462, 16.565], [1.357, 8.311, 16.037], [10.226, 2.048, 17.112], [9.33, 5.862, 15.991], [8.574, 0.543, 16.924], [9.485, 4.602, 15.686], [1.632, 10.351, 15.04], [8.056, 9.758, 12.783], [7.258, 2.487, 17.261], [8.54, 8.752, 13.092], [10.264, 1.348, 21.01]]}, "structure_after_r2SCAN": {"cell_angstrom": [10.5, 10.5, 30.0], "elements": "O O O O O Si Si O Si Si Si Si O O O O O O Si O O O Si O Si Si O Si Si O O O O O O Si O O O O Si O O O O Si Si Si O O O Si Si Si O O O O O O O Si O O O Si O O Si Si O O Hf O O O Hf Hf O O O O Hf O O Hf O O Hf O Hf O O O Hf O O O O O Hf Hf O O O O O O O Hf O O O O O O O Hf Hf Hf Hf O O O O O Hf O O Hf Hf O O Hf Hf O O Hf Hf O Hf Hf O O C O Y O O C O O O O O Y Y O C Y O O C O O O", "tags": "0001110111010010110000111011001110100011000101001010110000100111100011111221121121211121112222111222211222222112111211222111222222121121121112211111111111111111111111", "positions_angstrom": [[0.65, 7.372, 8.725], [7.923, 1.244, 8.954], [8.606, 9.774, 5.941], [2.134, 3.547, 13.385], [2.764, 10.335, 11.005], [7.816, 6.726, 10.118], [7.054, 9.508, 6.383], [6.533, 7.242, 10.931], [7.84, 2.828, 9.263], [5.351, 6.514, 11.722], [3.577, 5.791, 7.316], [4.367, 7.554, 16.214], [9.646, 9.429, 8.248], [1.666, 3.479, 5.389], [8.933, 7.859, 10.195], [0.365, 2.667, 7.487], [10.285, 4.037, 12.347], [2.133, 8.605, 12.852], [6.63, 6.561, 7.119], [2.725, 1.775, 7.01], [2.504, 6.864, 6.717], [7.392, 6.573, 8.563], [1.344, 3.68, 11.974], [1.381, 2.248, 11.151], [6.094, 3.791, 13.012], [6.426, 0.661, 8.691], [5.678, 0.7, 10.129], [8.819, 4.07, 11.68], [10.016, 9.482, 6.68], [9.395, 3.806, 5.616], [8.884, 3.023, 10.456], [8.386, 5.438, 10.913], [4.607, 5.964, 15.823], [0.58, 0.2, 6.497], [5.284, 2.727, 12.059], [1.262, 1.297, 7.5], [8.175, 3.65, 7.929], [7.003, 2.709, 5.69], [6.298, 3.189, 9.759], [4.384, 5.681, 10.744], [0.353, 3.848, 6.34], [1.536, 0.612, 8.929], [5.041, 6.431, 7.407], [3.64, 2.181, 10.024], [3.737, 4.37, 6.57], [3.337, 7.695, 13.506], [5.783, 1.675, 5.999], [3.136, 2.977, 6.005], [7.701, 3.629, 12.794], [4.432, 2.27, 5.272], [5.674, 8.207, 16.867], [7.929, 3.869, 6.342], [2.86, 5.931, 10.284], [2.315, 1.232, 10.279], [6.676, 9.743, 7.956], [6.801, 7.912, 6.214], [5.627, 1.62, 7.633], [6.175, 0.134, 5.557], [4.59, 7.696, 12.485], [0.434, 5.36, 6.957], [0.163, 8.031, 6.264], [10.198, 8.482, 9.448], [0.534, 9.123, 10.674], [5.837, 5.377, 12.753], [3.887, 8.408, 14.846], [0.928, 6.899, 7.17], [2.892, 5.455, 8.747], [7.207, 5.324, 6.232], [5.192, 2.225, 10.515], [2.032, 8.891, 11.245], [1.864, 4.934, 11.07], [2.598, 7.532, 10.526], [6.424, 2.732, 19.204], [1.102, 0.262, 22.513], [9.847, 8.367, 24.523], [6.285, 4.142, 20.786], [9.757, 7.965, 18.92], [2.85, 1.678, 22.996], [8.276, 5.791, 15.996], [6.202, 0.325, 15.189], [6.351, 0.308, 24.468], [8.115, 6.671, 18.819], [9.848, 6.927, 23.0], [0.763, 9.004, 18.013], [8.442, 3.823, 19.276], [7.952, 5.386, 20.43], [4.598, 8.041, 22.709], [0.804, 3.8, 19.289], [1.081, 0.103, 20.428], [5.764, 4.762, 18.497], [4.599, 9.514, 24.098], [8.11, 5.513, 22.514], [2.849, 0.309, 24.469], [8.096, 8.039, 22.712], [9.877, 2.436, 18.937], [2.56, 1.568, 20.897], [4.576, 7.121, 19.016], [6.345, 8.367, 24.526], [4.599, 2.792, 22.706], [6.35, 5.557, 24.468], [4.599, 4.264, 24.097], [1.228, 5.389, 20.429], [8.268, 9.115, 18.035], [9.852, 5.558, 24.473], [2.849, 5.559, 24.471], [2.85, 8.369, 24.524], [8.11, 0.261, 22.514], [1.101, 5.511, 22.514], [9.851, 0.307, 24.471], [7.961, 10.545, 20.459], [6.623, 1.519, 20.85], [8.099, 2.79, 22.711], [9.749, 1.372, 14.268], [6.421, 6.741, 20.774], [4.002, 1.0, 15.499], [1.098, 8.04, 22.713], [1.023, 6.663, 18.913], [6.505, 7.93, 18.758], [2.848, 6.929, 22.998], [6.347, 6.928, 23.0], [1.099, 9.514, 24.099], [3.096, 4.324, 20.133], [2.522, 3.73, 16.094], [4.559, 2.173, 18.747], [4.604, 0.265, 22.513], [9.851, 3.117, 24.521], [8.1, 9.513, 24.098], [6.347, 3.118, 24.522], [1.102, 2.79, 22.709], [1.102, 4.263, 24.098], [2.679, 7.841, 19.059], [2.851, 3.118, 24.523], [2.577, 9.413, 20.113], [4.782, 5.463, 20.297], [6.348, 1.68, 22.998], [9.831, 6.371, 20.794], [9.826, 9.326, 20.374], [8.102, 4.263, 24.098], [2.731, 2.55, 19.262], [6.49, 9.358, 20.03], [3.488, 4.551, 14.702], [9.85, 1.676, 22.997], [4.6, 5.514, 22.512], [2.806, 6.691, 20.83], [-0.192, 0.394, 14.846], [2.766, 6.235, 13.828], [0.623, 2.909, 15.369], [1.177, 1.261, 18.754], [7.95, -0.77, 12.71], [5.098, 0.678, 15.361], [8.102, 1.23, 18.825], [2.951, 7.81, 16.993], [9.612, 9.9, 15.328], [10.19, 6.938, 16.195], [5.416, 3.634, 14.486], [6.483, 4.58, 16.52], [1.054, 8.68, 16.022], [9.825, 2.098, 16.936], [9.543, 5.856, 15.858], [8.114, 0.682, 16.76], [10.196, 4.848, 15.393], [1.092, 10.9, 15.088], [8.345, 8.682, 13.012], [6.84, 2.554, 17.036], [8.739, 7.626, 13.303], [9.859, 1.466, 20.79]]}, "run_times": ["melt and quench of 2 cells with the learned potential PET-MAD, 64 runs (166 atoms): 2,106 to 6,745 s each on 4 vCPUs (AMD EPYC, Intel Xeon).", "r²SCAN relaxation, 125 runs (166 atoms): 161 to 999 s each on 16 vCPUs (AMD EPYC, Intel Xeon).", "HSE06 single point, 4 runs (166 atoms): 435 to 1,223 s each on 16 vCPUs (AMD EPYC, Intel Xeon)."]}